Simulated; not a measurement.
{"formula": "SrAuGe", "space_group": "Pmmm", "property": "electric field gradients and quadrupole couplings", "method": {"name": "r²SCAN", "program": "dft", "known_error": "These runs use's own PAW data, which differ from the ground state's."}, "notes": ["The gradients are for atoms at rest. Vzz is the tensor's principal value of largest size. A coupling is the size of eQVzz/h, for the isotope's tabulated quadrupole moment Q (Stone, IAEA, INDC(NDS)-0833, 2021). A site's number counts its element's sites in the structure's order.", "Spin–orbit coupling is left out, which can move the gradients at and beside Au. In our tests it moved some heavy elements' by next to nothing, and Bi's in Bi₂Se₃ by over half."], "caution": "Some of these results are doubtful; see the notes after them.", "values": {"sites": {"Sr1": {"Vzz_1e21_V_per_m2": -2.45, "asymmetry": 0.18, "isotope": "87Sr", "quadrupole_coupling_size_MHz": 18.0, "highest_NQR_line_MHz": 3.0}, "Sr2": {"Vzz_1e21_V_per_m2": -2.34, "asymmetry": 0.45, "isotope": "87Sr", "quadrupole_coupling_size_MHz": 17.2, "highest_NQR_line_MHz": 2.82}, "Au": {"Vzz_1e21_V_per_m2": 44.0, "asymmetry": 0.22, "Vzz_axis": "along a", "isotope": "197Au", "quadrupole_coupling_size_MHz": 581, "highest_NQR_line_MHz": 293}, "Ge": {"Vzz_1e21_V_per_m2": 3.44, "asymmetry": 0.45, "isotope": "73Ge", "quadrupole_coupling_size_MHz": 16.3, "highest_NQR_line_MHz": 2.67}}}, "structure": {"cell": {"a": 4.374, "b": 4.452, "c": 7.778}, "sites": [["Sr", "1a", 0, 0, 0], ["Sr", "1g", 0, 0.5, 0.5], ["Au", "2s", 0.5, 0, 0.3222], ["Ge", "2t", 0.5, 0.5, 0.1583]], "relaxed_in": "r²SCAN", "starting_structure": "a calculated one from the Alexandria database"}, "ground_state": {"method": "r²SCAN", "program": "dft", "energy_above_hull_meV_per_atom": 30, "magnetic_order": "none"}, "notes_on_the_results": {"notes": ["By Löwdin's projections in the DFT code, Au's d orbitals hold 9.64 electrons, and dxy + dx²−y² − (dxz + dyz)/2 − dz² is −0.05, with z along the axis of Vzz. These counts move charge from anions to cations, so they compare only between sites with like neighbours, and to about 0.03 electron. A positive imbalance makes Vzz more positive, but uneven p orbitals, which aren't counted, often outweigh it.", "The gradient at Au is less sure than the known error says. Those of linear gold(I) were 11 to 38% too small, and those of square-planar gold(III) up to 1.9 mm/s off, most of all where the measured one is near zero.", "At Sr1, Sr2 and Ge, a coarser mesh of k-points may change the gradient by up to a quarter, or by 0.04 × 10²¹ V/m² where it is small.", "The remaining notes are on the crystal's structure and ground state.", "The crystal lies 30 meV per atom above another structure of this formula, one from our own calculations in space group Imm2."]}, "run_times": {"this_property": ["r²SCAN single point with electric field gradients (6 atoms, 2,592 k-points): 1.9 min on 4 vCPUs (Intel Xeon).", "r²SCAN single point with electric field gradients on a coarser k-mesh as a check (6 atoms, 1,200 k-points): 41 s on 4 vCPUs (Intel Xeon).", "r²SCAN single point (6 atoms, 630 k-points): 38 s on 4 vCPUs (Intel Xeon).", "Together these used 13 vCPU-minutes."]}}